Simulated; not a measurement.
{"material": "amorphous Sb₂₉Ge₁₇Te₅₄", "family": "selector and phase-change alloys", "design": {"base": "Te", "second": "Ge", "second_percent": 17, "third": "Sb", "third_percent": 29, "fourth": null, "fourth_percent": 0}, "nominal_atomic_percent": {"Ge": 17.0, "Sb": 29.0, "Te": 54.0}, "method": "One cell of this glass, which learned potentials quenched from the melt and DFT then relaxed. One cell's values scatter about the glass's. The melts were cooled under a load, which was chosen to bring six trial glasses near their measured densities. So fast a quench leaves more disorder than a real glass has, and the composition may really crystallise or unmix. VASP then calculated the cells in r²SCAN+rVV10 at one k-point, without spin. A cell counts as relaxed if no force is over 0.15 eV/Å. A learned potential proposes how the ions follow a strain or a field, and directions in which it slides are pinned. That can leave one cell's modulus a fifth too high. The moduli are Voigt's averages, an upper bound. Neighbours are counted within 0.4 Å of the sum of their covalent radii but not across four-membered rings, and their means are over the atoms. The mean bond length averages each kind of bond's median. The formation energy is from the elements' crystals and molecules, whose runs had their own cutoff and k-meshes, with no correction. The electrons' responses are plain r²SCAN's. The spectrum is of independent electrons on a finer mesh, with the empty bands raised by HSE06's shift. Tauc's line is fitted where α is 100,000 to 400,000 per cm. The index is at 1550 nm, from that spectrum alone. The index leaves out the defects' absorption, below the Tauc gap or under 0.25 eV in r²SCAN. A nearly gapless cell's index can be a fifth from the others'.", "check_against_measurements": {"summary": "Against measurements on chalcogenide films and glasses, this method's mean error, and its root-mean-square error in a change, were: density 3% low and 4% (32 cases, and 1 with no value); Young's modulus 14% low and 20% (32 cases); index 7% high and 11% (18 cases); dielectric constant κ 4% high and 24% (8 cases, and 2 with no value); Tauc gap 22% low and 29% (27 cases). Over amorphous materials of all sorts, they were 1% high and 2% for 50 bond lengths, and 1% high and 13% for 53 coordination numbers. Between like materials the Tauc gap did no better than predicting no change. There were too few cases to judge dielectric constant κ. No formation energy or thermal conductivity was compared.", "properties": {"density": {"bar": "met", "least_change_taken_as_resolved": "10%"}, "Young's modulus": {"bar": "missed, with an error in a change of 20%, against a bar of 13% and 44% for predicting no change", "least_change_taken_as_resolved": "22%"}, "refractive index": {"bar": "missed, with an error in a change of 11%, against a bar of 3.5% and 22% for predicting no change", "least_change_taken_as_resolved": "13%"}, "mean bond length": {"bar": "missed, with an error in a change of 2.7% among films, against a bar of 2% and 22% for predicting no change", "least_change_taken_as_resolved": "4%"}, "mean coordination number": {"bar": "missed, with an error in a change of 13% (15% among films), against a bar of 10% and 69% for predicting no change", "least_change_taken_as_resolved": "17%"}}, "failed": {"Tauc gap, between like materials": "an error in a change of 29%, against a bar of 9% and 24% for predicting no change"}}, "atoms_in_the_cell": {"Ge": 17, "Sb": 30, "Te": 55}, "density_g_per_cm3": 5.772, "youngs_modulus_gpa": 23.629, "mean_coordination": 2.882, "mean_bond_length_angstrom": 2.858, "formation_energy_ev_per_atom": 0.027, "refractive_index": 4.908, "tauc_gap_ev": 0.607, "bulk_modulus_gpa": 19.789, "shear_modulus_gpa": 9.081, "hse06_gap_between_levels_at_gamma_ev": 0.34, "failures": ["It gave no response to a field. Its gap in r²SCAN is under 0.25 eV, which is too narrow for a finite field."], "structure_from_the_learned_potential": {"cubic_cell_side_angstrom": 14.989, "positions_angstrom": {"Ge": [[11.35, 14.362, 0.863], [8.885, 8.334, 14.337], [11.409, 14.053, 10.165], [1.129, 14.211, 5.299], [1.72, 6.395, 13.21], [3.091, 9.584, 9.658], [6.405, 7.061, 0.087], [6.248, 9.861, 11.376], [5.094, 6.314, 8.004], [7.977, 14.223, 3.044], [4.761, 2.447, 7.725], [4.75, 4.005, 4.651], [10.198, 10.825, 12.428], [13.673, 14.354, 1.956], [11.501, 3.72, 6.629], [7.876, 14.592, 14.616], [0.08, 8.472, 2.495]], "Sb": [[14.724, 4.462, 3.744], [8.638, 4.093, 13.378], [2.764, 2.127, 14.206], [12.354, 7.723, 5.612], [4.29, 13.613, 2.951], [6.678, 10.461, 2.446], [0.598, 3.658, 10.303], [3.829, 12.14, 6.496], [13.607, 11.461, 13.394], [7.317, 9.973, 6.752], [5.452, 1.677, 11.206], [7.417, 13.897, 10.42], [8.403, 6.035, 6.634], [8.378, 8.266, 4.663], [0.879, 1.45, 12.148], [7.95, 5.974, 11.236], [10.052, 11.118, 6.829], [1.707, 11.997, 0.782], [12.314, 5.241, 14.677], [12.726, 7.922, 13.595], [8.337, 3.056, 3.16], [9.311, 1.645, 7.999], [3.271, 12.893, 11.069], [13.925, 11.075, 7.882], [4.36, 8.89, 3.516], [3.408, 5.451, 1.723], [4.236, 3.942, 12.566], [11.901, 1.67, 12.145], [1.438, 7.54, 7.354], [12.812, 1.209, 5.321]], "Te": [[9.617, 5.704, 0.542], [0.443, 8.383, 14.615], [14.705, 9.281, 5.39], [13.685, 12.594, 10.334], [9.25, 12.745, 1.289], [3.792, 14.934, 5.711], [14.538, 5.869, 11.688], [3.68, 10.365, 12.375], [10.527, 5.502, 8.396], [13.951, 1.938, 14.115], [10.675, 9.923, 4.225], [1.165, 4.51, 0.168], [3.181, 4.458, 6.697], [7.469, 8.023, 8.779], [13.038, 13.495, 4.399], [4.028, 8.314, 0.608], [0.884, 13.134, 13.263], [10.201, 4.861, 4.488], [11.209, 14.576, 7.539], [11.499, 9.153, 8.23], [3.212, 1.217, 9.579], [9.542, 11.995, 9.948], [13.852, 5.12, 6.439], [11.127, 9.449, 0.407], [1.842, 14.615, 1.853], [5.191, 12.059, 0.636], [9.69, 0.792, 4.216], [7.107, 14.824, 7.801], [6.4, 4.012, 9.219], [6.684, 2.421, 5.369], [0.255, 9.128, 9.496], [11.543, 13.402, 13.366], [5.798, 4.275, 14.902], [1.882, 6.841, 3.753], [6.049, 6.039, 3.631], [9.974, 1.457, 0.012], [9.085, 1.512, 10.818], [4.531, 14.502, 13.093], [13.315, 2.153, 9.609], [3.123, 6.821, 9.862], [5.395, 12.046, 9.227], [1.412, 12.846, 7.788], [3.181, 2.823, 2.993], [11.262, 4.479, 12.093], [0.449, 1.671, 6.162], [13.069, 6.615, 2.697], [5.759, 7.288, 12.444], [7.72, 11.007, 13.408], [13.878, 11.59, 1.372], [12.87, 2.488, 2.703], [9.997, 7.943, 11.869], [6.875, 12.365, 4.584], [3.862, 8.891, 6.738], [2.623, 11.276, 3.852], [6.336, 0.756, 1.654]]}}, "structure_relaxed_by_dft": {"cubic_cell_side_angstrom": 15.073, "positions_angstrom": {"Ge": [[11.091, 14.638, 0.768], [8.719, 8.769, 14.386], [11.63, 14.315, 10.183], [1.179, 14.165, 5.302], [1.655, 6.506, 13.349], [3.196, 9.532, 9.783], [6.547, 7.063, 0.205], [6.174, 9.935, 11.371], [5.095, 6.18, 8.079], [8.051, 14.284, 3.119], [4.894, 2.269, 7.81], [4.685, 4.034, 4.807], [10.26, 11.102, 12.234], [13.584, 14.721, 1.808], [11.606, 3.787, 6.646], [7.14, 13.849, 14.846], [0.209, 8.635, 2.604]], "Sb": [[14.838, 4.549, 3.492], [8.666, 4.054, 13.398], [2.751, 2.062, 14.398], [12.583, 7.627, 5.61], [4.317, 13.762, 3.051], [6.794, 10.455, 2.635], [0.763, 3.656, 10.428], [3.882, 12.067, 6.585], [13.559, 11.502, 13.542], [7.626, 10.082, 6.869], [5.556, 1.794, 11.433], [7.576, 14.3, 10.455], [8.411, 5.993, 6.635], [8.429, 8.291, 4.706], [0.913, 1.406, 12.276], [7.916, 6.091, 11.307], [10.389, 11.121, 6.754], [1.459, 12.079, 0.953], [12.364, 5.321, 14.572], [12.657, 8.037, 13.514], [8.288, 3.225, 3.137], [9.495, 1.611, 7.672], [3.375, 13.017, 11.192], [14.115, 11.122, 8.069], [4.335, 8.841, 3.58], [3.494, 5.396, 1.719], [4.196, 3.959, 12.822], [12.028, 1.727, 12.029], [1.471, 7.507, 7.433], [12.936, 1.249, 5.332]], "Te": [[9.664, 5.627, 0.447], [0.218, 8.441, 14.705], [14.87, 9.316, 5.489], [13.8, 12.723, 10.445], [9.348, 12.671, 1.504], [3.817, 14.974, 5.741], [14.632, 5.815, 11.784], [3.663, 10.439, 12.498], [10.59, 5.644, 8.355], [13.971, 1.99, 14.131], [10.857, 9.746, 4.233], [1.169, 4.516, 0.22], [3.16, 4.285, 6.906], [7.438, 7.976, 8.832], [13.11, 13.693, 4.253], [4.124, 8.335, 0.694], [0.796, 13.138, 13.458], [10.259, 4.93, 4.481], [11.497, 14.656, 7.502], [11.714, 9.234, 8.355], [3.41, 1.086, 9.75], [9.639, 12.368, 9.879], [14.101, 5.008, 6.285], [11.132, 9.441, 0.38], [1.781, 14.695, 1.996], [5.266, 11.991, 0.749], [9.847, 0.962, 3.897], [7.236, 14.891, 7.739], [6.415, 4.014, 9.325], [6.733, 2.506, 5.411], [0.397, 9.121, 9.618], [11.469, 13.428, 13.436], [5.959, 4.153, 15.026], [1.939, 6.794, 3.779], [5.975, 6.086, 3.788], [9.568, 1.257, 14.449], [9.306, 1.73, 10.483], [4.604, 14.642, 13.299], [13.534, 2.316, 9.551], [3.165, 6.769, 9.969], [5.553, 12.251, 9.47], [1.559, 12.882, 7.949], [3.107, 2.881, 3.124], [11.281, 4.528, 12.081], [0.513, 1.536, 6.155], [13.172, 6.84, 2.716], [5.772, 7.314, 12.67], [7.765, 11.264, 13.259], [13.741, 11.76, 1.428], [12.86, 2.531, 2.639], [9.758, 8.198, 11.958], [6.879, 12.43, 4.706], [3.868, 8.92, 6.797], [2.634, 11.327, 3.992], [6.299, 0.696, 1.798]]}}, "run_times": ["melt and quench on a learned NEP in LAMMPS, and an anneal on PET-MAD-S 1.6, 6 runs (98 to 102 atoms): 837 to 1,395 s each on 4 vCPUs (AMD EPYC).", "r²SCAN+rVV10 relaxation in VASP, 6 runs (98 to 102 atoms): 565 to 3,253 s each on 16 vCPUs (AMD EPYC, Intel Xeon).", "r²SCAN response to a field in VASP, with no result, 3 runs: 112 to 162 s each on 16 vCPUs (AMD EPYC).", "r²SCAN+rVV10 elastic constants in VASP, 6 runs (98 to 102 atoms): 1,382 to 2,054 s each on 16 vCPUs (AMD EPYC, Intel Xeon).", "HSE06 levels in VASP, 4 runs (98 to 102 atoms): 149 to 273 s each on 16 vCPUs (AMD EPYC, Intel Xeon).", "r²SCAN optical spectrum in VASP, 4 runs (98 to 102 atoms): 439 to 691 s each on 16 vCPUs (AMD EPYC, Intel Xeon).", "r²SCAN response to a field in VASP (98 atoms): 8,065 s on 16 vCPUs (AMD EPYC).", "r²SCAN+rVV10 force constants in VASP (98 atoms): 618 s on 16 vCPUs (AMD EPYC)."]}